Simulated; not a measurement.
{"formula": "LiMgPO4", "space_group": "Pnma", "property": "band gap under pressure", "method": {"name": "r²SCAN, from cells of slightly less and more volume with the shape and atoms relaxed, at 0 K", "program": "dft", "known_error": "In our tests of r²SCAN on nine mostly stiff crystals without moments, the gap's dE/d ln V was on average 1.0 eV from the measured one and its dE/dP 7 meV per GPa, though a soft crystal's error per GPa can be many times that."}, "notes": ["The remaining notes are on the crystal's structure and ground state.", "The gap in r²SCAN is typically 20 to 30% too narrow, by our tests."], "values": {"gap_slope_with_pressure_meV_per_GPa": 66.2, "gap_slope_with_log_volume_eV": -6.44, "least_direct_gap_slope_with_log_volume_eV": -6.44, "hydrostatic_bulk_modulus_GPa": 97.2}, "structure": {"cell": {"a": 10.118, "b": 5.891, "c": 4.679}, "sites": [["Li", "4a", 0, 0, 0], ["Mg", "4c", 0.2226, 0.25, 0.4821], ["P", "4c", 0.4057, 0.25, 0.9165], ["O", "4c", 0.0478, 0.25, 0.7012], ["O", "4c", 0.3996, 0.25, 0.242], ["O", "8d", 0.1658, 0.5432, 0.2791]], "relaxed_in": "r²SCAN", "starting_structure": "a measured one from the Crystallography Open Database"}, "ground_state": {"method": "r²SCAN", "program": "dft", "energy_above_hull_meV_per_atom": 0, "band_gap_eV": 6.48, "magnetic_order": "none"}, "notes_on_the_results": {"notes": ["With 2% less and more volume (steps of 0.02 in ln V), and the shape and atoms relaxed, the pressure changes by +2.03 and −1.86 GPa, which is a bulk modulus of 97.2 GPa. Each 1% of volume changes a by 0.35%, b by 0.35% and c by 0.30%.", "The r²SCAN gap changes by +129 meV when squeezed and by −129 meV when stretched, so dE/d ln V is −6.44 eV and dE/dP is 66.2 meV per GPa.", "The gap stays direct, so the least direct gap has nearly the same slope."]}, "run_times": {"this_property": ["r²SCAN relaxation in a fixed cell, 6 runs (28 atoms, 144 k-points): from 13 s (2 steps) to 20 s (5 steps) on 16 vCPUs (AMD EPYC), summing to 1.7 min.", "r²SCAN single point with band energies, 3 runs (28 atoms, 36 k-points): from 11 s (bands at 72 k-points) to 12 s (bands at 80 k-points) on 16 vCPUs (AMD EPYC), summing to 34 s.", "Together these used 36 vCPU-minutes."]}}